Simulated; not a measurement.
{"formula": "LaSeS", "space_group": "I4/mmm", "property": "Bader charges", "method": {"name": "r²SCAN, with Bader's analysis of the density", "program": "our DFT code", "known_error": "In our tests on over 100 crystals, our DFT code's and VASP's mean charges of an element differed by 0.01 e in the median, and by about 0.3 e at most, in perchlorates, where our DFT code's match a calculation with all the electrons."}, "notes": ["A Bader charge is not an oxidation state: in a salt it's usually smaller, and in an alloy it also counts how the atoms share the space.", "Our own script averages the atoms' charges, and gives any maximum of the density on a bond between two like atoms of a non-metal or metalloid to those atoms.", "Electrons between the atoms, as in an electride, count as an atom's unless the density has a maximum there."], "caution": "The crystal's structure or ground state is in some doubt; see the notes after the results.", "values": {"mean_charges_e": {"La": 1.89, "Se": -0.6, "S": -1.29}, "mean_basin_volumes_Å3": {"La": 20.3, "Se": 24.6, "S": 27.7}}, "structure": {"cell": {"a": 4.141, "c": 16.948}, "sites": [["La", "4e", 0, 0, 0.1429], ["Se", "4c", 0, 0.5, 0], ["S", "4e", 0, 0, 0.316]], "relaxed_in": "r²SCAN", "starting_structure": "a calculated one from the Alexandria database"}, "ground_state": {"method": "r²SCAN", "program": "our DFT code", "energy_above_hull_meV_per_atom": 49, "magnetic_order": "none"}, "notes_on_the_results": {"notes": ["The remaining notes are on the crystal's structure and ground state.", "The crystal lies 49 meV per atom above another structure of this formula, one from the Materials Project in space group P2_1/c."]}, "run_times": {"this_property": ["Our DFT code, r²SCAN single point with Bader charges (6 atoms, 576 k-points): 9 s on 4 vCPUs (AMD EPYC)."]}}